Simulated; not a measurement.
{"material": "amorphous Sn₄₉In₃₄Mg₁₇ oxide", "nominal_atomic_percent": {"In": 12.78, "Mg": 6.39, "O": 62.41, "Sn": 18.42}, "how_its_cells_were_made": "The learned potential PET-MAD-S 1.6 cooled 6 melts of about 97 atoms (starting temperature 3500 to 3800 K) at 77 to 240 K/ps, with its pressure corrected to DFT's, to 45% of their starting temperature, and then to 300 K in a few ps. VASP, in r²SCAN+rVV10 without spin, then relaxed each glass's atoms and volume at 0 K. Springs kept the hot anions from pairing. So fast a quench leaves more disorder than a real glass has, and the composition may really crystallise or unmix.", "cell": "Number 1 of 6. One cell's values scatter about the glass's.", "atoms_in_the_cell": {"In": 12, "Mg": 6, "O": 60, "Sn": 18}, "structure": {"method": "A learned potential's quench, last relaxed in r²SCAN+rVV10 by our DFT code.", "cubic_cell_side_angstrom": 10.834, "positions_angstrom": {"In": [[5.54, 1.7, 5.4], [7.65, 8.31, 4.69], [8.51, 1.1, 7.95], [3.9, 5.69, 2.2], [8.79, 4.58, 5.36], [2.85, 10.67, 7.57], [10.82, 1.06, 1.78], [5.07, 10.57, 9.94], [0.2, 7.24, 2.21], [8.53, 9.08, 0.22], [5.29, 8.21, 7.43], [2.08, 10.23, 0.38]], "Mg": [[1.4, 1.84, 9.54], [3.18, 2.9, 6.87], [7.84, 6.26, 1.85], [8.17, 0.26, 3.24], [8.27, 7.42, 7.98], [1.36, 4.66, 4.01]], "O": [[10.04, 5.14, 0.91], [0.99, 6.82, 7.43], [8.08, 0.09, 9.63], [0.94, 9.96, 7.07], [8.89, 2.71, 0.52], [4.63, 1.9, 3.55], [7.65, 5.62, 10.75], [4.92, 3.66, 6.22], [3.07, 0.56, 9.7], [4.83, 10.11, 7.99], [9.72, 0.81, 6.36], [9.46, 8.34, 9.38], [5.77, 1.63, 10.6], [9.59, 1.87, 3.39], [10.19, 4.9, 3.84], [2.01, 0.67, 2.11], [1.33, 5.89, 9.93], [7.96, 2.99, 8.84], [0.97, 0.4, 4.71], [3.76, 7.09, 8.56], [5.49, 4.61, 9.35], [7.27, 4.94, 6.84], [7.65, 4.4, 2.33], [7.13, 8.36, 6.62], [4.01, 9.15, 0.4], [7.54, 6.23, 4.4], [9.0, 10.76, 1.44], [2.49, 3.21, 10.56], [1.6, 8.18, 1.02], [3.6, 0.99, 5.88], [3.66, 9.95, 3.56], [4.95, 4.74, 3.63], [9.11, 7.76, 1.8], [1.59, 1.81, 7.54], [6.98, 1.54, 2.32], [0.58, 3.11, 1.9], [4.87, 3.89, 1.24], [6.53, 9.98, 0.62], [1.77, 5.54, 2.16], [10.42, 3.78, 6.5], [6.56, 7.72, 9.12], [1.9, 2.86, 4.75], [0.82, 8.45, 3.96], [9.08, 9.73, 4.25], [0.07, 3.56, 9.57], [6.77, 1.61, 6.97], [2.3, 4.6, 7.34], [0.43, 0.54, 10.65], [6.2, 7.25, 1.34], [2.36, 6.24, 4.81], [9.45, 5.63, 8.5], [1.79, 8.97, 9.32], [9.76, 8.32, 6.61], [3.16, 8.53, 6.24], [4.47, 2.47, 8.4], [3.97, 6.17, 0.2], [6.57, 9.58, 3.44], [4.2, 7.54, 3.05], [4.85, 6.52, 6.19], [7.02, 3.33, 4.65]], "Sn": [[2.83, 0.97, 3.91], [7.61, 1.14, 0.46], [2.64, 7.41, 10.24], [8.95, 4.34, 10.02], [2.9, 6.46, 6.77], [0.44, 2.0, 5.89], [5.87, 6.36, 10.33], [6.23, 3.43, 7.84], [9.48, 3.63, 2.37], [6.05, 3.23, 2.75], [0.19, 8.5, 8.21], [1.11, 4.44, 0.49], [4.42, 3.1, 10.29], [2.81, 8.26, 4.29], [5.94, 5.19, 5.27], [5.29, 8.97, 2.05], [10.65, 9.69, 5.39], [0.47, 4.96, 8.09]]}}, "density": {"method": "The volume that VASP's r²SCAN+rVV10 gave after the learned potential's quench.", "known_error": "It was 4% from the measured density (root mean square) in 45 oxide glasses and dense films.", "g_per_cm3": 6.03}, "thermal_conductivity": {"method": "Calculated by the harmonic theory of Allen and Feldman, in r²SCAN+rVV10 without spin, by our plane-wave PAW DFT code. That relaxed the cell's atoms again at its volume, to 0.003 eV/Å, and found its force constants by perturbation theory, at 500 eV and Γ. They were interpolated to 4×4×4 wavevectors, with the long-ranged forces of the Born charges. A mode's diffusivity sums its couplings to the others by the heat flux, and we gave that sum's delta function a Gaussian's standard deviation of 1.1 meV, which is four spacings of the lower half of the modes. The modes have Bose–Einstein statistics, and the structure is frozen at every temperature. Anharmonicity, the long free paths of sound waves, any electrons' heat and a film's interfaces are left out.", "known_error": "It usually reads low, and it failed its check on films. For about 55 bulk oxide glasses at room temperature, it gave a median 0.8 of the measured value, and 0.65 to 1.1 for eight in ten. About a quarter of those were measured as diffusivities, which we multiplied by our own heat capacities. For 19 oxide and nitride films the median was 0.8 too, but that range was 0.5 to 1.6, and it predicted the changes between one laboratory's films no better than assuming none. In–Zn and In–Ga–Zn oxides read 0.45 to 0.75, and no oxide of Hf or Zr could be checked. Other temperatures are nearly unchecked, and the cold values can be much lower still, as Si₃N₄'s was at 100 K.", "at_300_k_w_per_m_k": 0.741, "along_x_y_and_z_at_300_k_w_per_m_k": [0.827, 0.657, 0.739], "by_temperature_w_per_m_k": {"100 K": 0.404, "150 K": 0.537, "200 K": 0.63, "250 K": 0.695, "300 K": 0.741, "400 K": 0.796, "500 K": 0.827, "600 K": 0.845}}, "dielectric_response": {"method": "Perturbation theory in r²SCAN+rVV10 by our DFT code, on a shifted 2×2×2 mesh, with the ions' part from the harmonic modes at Γ. One soft mode can dominate that part in a cell.", "known_error": "These weren't themselves checked against measurements. In 356 oxide cells both constants were a median 2% above those of a method in VASP, whose static constant erred by about 25% against measured oxides. That one was 1.6 to 1.8 times too high for five of nine films with much La or Zr, and only 0.4 to 0.6 of the four highest measured constants, those of Nb₂O₅, SrTa₂O₆, LaLuO₃ and a bismuth borate.", "electronic_dielectric_constant": 4.05, "static_dielectric_constant": 15.2, "mean_born_charges_e": {"In": 3.24, "Mg": 2.13, "O": -2.05, "Sn": 3.95}}, "notes_on_the_results": {"remarks": ["1 of the 6 melts showed Bragg peaks at first, and ended amorphous only when cooled again, faster."]}, "run_times": ["r²SCAN+rVV10 relaxation, perturbation theory with a field and Allen–Feldman sums in our DFT code (96 atoms): 605 s on 16 vCPUs (AMD EPYC)."]}